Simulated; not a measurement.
{"formula": "Sr2AgMoO6", "space_group": "P2_1/c", "property": "electric field gradients and quadrupole couplings", "method": {"name": "r²SCAN", "program": "dft", "known_error": "In our tests on 74 crystals, none a known magnet or with a U, 83 quadrupole couplings lay typically 10% from the measured ones, but small ones can be far off, and in four salts with nearly degenerate d orbitals Fe's Mössbauer splittings were mostly 1.6 to 3 times too large."}, "notes": ["The gradients are for atoms at rest. Vzz is the tensor's principal value of largest size. A coupling is the size of eQVzz/h, for the isotope's tabulated quadrupole moment Q (Stone, IAEA, INDC(NDS)-0833, 2021). A site's number counts its element's sites in the structure's order.", "The gradients are those of the magnetic state, whose order, uneven filling of the orbitals or slight distortion can give a site a gradient or an asymmetry that the structure's symmetry forbids. Where it makes a site's atoms differ, the largest is given. An NQR line leaves out the hyperfine field of that order, which would split it.", "The remaining notes are on the crystal's structure and ground state.", "r²SCAN can choose the wrong magnetic order, or give one to a crystal that really has none."], "caution": "The crystal's structure or ground state is in some doubt; see the notes after the results.", "values": {"sites": {"Ag": {"Vzz_1e21_V_per_m2": 10.4, "asymmetry": 0.06}, "Sr": {"Vzz_1e21_V_per_m2": -4.66, "asymmetry": 0.42, "isotope": "87Sr", "quadrupole_coupling_size_MHz": 34.4, "highest_NQR_line_MHz": 5.65}, "Mo": {"Vzz_1e21_V_per_m2": 7.19, "asymmetry": 0.2, "isotope": "95Mo", "quadrupole_coupling_size_MHz": 3.82, "highest_NQR_line_MHz": 1.14}, "O1": {"Vzz_1e21_V_per_m2": 3.25, "asymmetry": 0.66, "Vzz_axis": "at 24° to its shortest bond (to Mo)", "isotope": "17O", "quadrupole_coupling_size_MHz": 2.01, "highest_NQR_line_MHz": 0.563}, "O2": {"Vzz_1e21_V_per_m2": 2.97, "asymmetry": 0.42, "Vzz_axis": "at 32° to its shortest bond (to Mo)", "isotope": "17O", "quadrupole_coupling_size_MHz": 1.84, "highest_NQR_line_MHz": 0.535}, "O3": {"Vzz_1e21_V_per_m2": 8.24, "asymmetry": 0.09, "Vzz_axis": "towards a neighbouring Ag", "isotope": "17O", "quadrupole_coupling_size_MHz": 5.1, "highest_NQR_line_MHz": 1.53}}}, "structure": {"cell": {"a": 5.785, "b": 5.99, "c": 9.704, "beta": 126.38}, "sites": [["Ag", "2a", 0, 0, 0], ["Sr", "4e", 0.2399, 0.0531, 0.749], ["Mo", "2d", 0.5, 0, 0.5], ["O", "4e", 0.1905, 0.1763, 0.4604], ["O", "4e", 0.2792, 0.7359, 0.4515], ["O", "4e", 0.3463, 0.0309, 0.2606]], "relaxed_in": "r²SCAN", "starting_structure": "a calculated one from the Alexandria database"}, "ground_state": {"method": "r²SCAN", "program": "dft", "energy_above_hull_meV_per_atom": 90, "magnetic_order": "antiferromagnetic"}, "notes_on_the_results": {"notes": ["By Löwdin's projections, O1's p orbital along the axis of Vzz holds 1.59 electrons, and the two across it 1.66 each on average; O2's p orbital along the axis of Vzz holds 1.60 electrons, and the two across it 1.66 each on average; O3's p orbital along the axis of Vzz holds 1.52 electrons, and the two across it 1.70 each on average. These counts move charge from anions to cations, so they compare only between sites with like neighbours, and to about 0.03 electron. In our tests an imbalance of under 0.2 electron followed the gradient poorly.", "The remaining notes are on the crystal's structure and ground state.", "Without a U, the gap in r²SCAN of a compound with moments on an open d shell can be several times too narrow."]}, "run_times": {"this_property": ["r²SCAN single point with electric field gradients (40 atoms, 180 k-points, spin-polarised): 66 s on 16 vCPUs (AMD EPYC).", "r²SCAN single point (40 atoms, 180 k-points, spin-polarised): 1.7 min on 16 vCPUs (AMD EPYC).", "Together these used 45 vCPU-minutes."]}}